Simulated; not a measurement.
{"material": "amorphous SiO₂/largely crystalline HfO₂ with an oxide layer of In, at 3.6×10¹⁴ cations/cm²", "family": "thinner and thicker dipole layers between amorphous silica and largely crystalline hafnia", "design": {"dopant": "In", "codopant": null, "share": 50, "cations": 4}, "added_cations_1e14_per_cm2": {"In": 3.63}, "method": "Learned potentials made this structure. NEP89 quenched the two films, and PET-MAD relaxed them, and then, with every mass set to 25 u, melted the middle of the stack at 5000 K, held it at 3200 K for 4.5 ps, cooled it to 1400 K in 9 ps and then to 100 K, and relaxed it. r²SCAN at 500 eV (PAW, Γ point, dipole correction) then relaxed it for up to 12 steps, towards 0.12 eV/Å. Atoms tagged 0 stayed where the potentials put them, and those tagged 2 moved as one body. The undoped stacks' and crystalline oxides' values were calculated beforehand in the DFT code, with the same PAW files. A threshold shift is the vacuum step of a blank, which is the same stack with a layer of HfO₂, less this stack's. The blank's layer has as many cations as this one. What HSE06 adds to the blank is taken from a blank with eight. No cell was tested for whether bonds still join the silica to the hafnia.", "check_against_measurements": "At this dose the method failed its check. With La, Al and Y, mean shifts from the blank were 0.165 V off, where predicting no shift gives 0.166, though the three came out in the measured order. From the stack with no layer, which wasn't the check's zero, they were 0.05 V off. The measured values were interpolated or scaled from other doses, and the other elements and quantities are unchecked at this one. No measured shift was compared for In.", "limits": "There is no silicon channel, gate metal or fixed charge, and the layer was put at the interface by hand. The potentials have no explicit long-range electrostatics. PET-MAD's energies favour large dipoles more than r²SCAN's do, so it probably exaggerates differences between layers. The slab's free faces can set its gap. The melt's height is fixed by an assumed volume for each oxide, which the added thickness mostly repeats.", "note": "This is one small glass. Its step scatters from glass to glass by 0.6 to 1.2 V, depending on the layer, so only the mean of many is a prediction. A state's shares are as the DFT code divides it among the atoms, and another division would give other shares.", "zero_of_the_shifts": "The blank only adds HfO₂ to HfO₂, which should shift nothing, yet its vacuum step lies 0.21 ± 0.05 V from that of the stack with no layer, for an unknown cause. So the zero of these shifts is unsure by about that much, and those from the blank were mostly more negative than the measured ones. This layer's mean shift is negative from the blank and positive from the stack with no layer, so the calculation doesn't show which way it moves a threshold.", "threshold_shift_of_all_cells_V": {"mean": -0.152, "standard_error": 0.062, "cells": 127, "mean_from_the_stack_with_no_layer": 0.06}, "r2SCAN": {"vacuum_step_hafnia_less_silica_eV": -1.462, "slab_gap_eV": 2.899, "highest_filled_state_shares": {"O": 0.94, "Si": 0.01, "Hf": 0.04, "In": 0.01}, "lowest_empty_state_shares": {"O": 0.53, "Si": 0.02, "Hf": 0.05, "In": 0.39}, "threshold_shift_V": -0.618, "largest_force_left_eV_per_angstrom": 0.091, "dopants": {"In": {"effective_coordination_number": 4.35, "oxygen_bond_angstrom": 2.129, "share_of_its_oxygens_on_Si": 0.25, "share_of_its_oxygens_on_Hf": 0.81}}, "Si_O_Si_bridges": 45, "oxygens_on_one_Si": 6, "O_O_bonds": 0}, "structure_from_the_learned_potentials": {"cell_angstrom": [10.5, 10.5, 28.0], "elements": "O O O O O Si O Si O O O O Si O Si O Si O Si O O O O Si O Si Si Si O Si O O O Si O Si Si O Si Si O O Si O O Si O Si O O O O O O O Si Si O O O O Si O O O O O O Si O O Si O Hf O O O O Hf Hf O O Hf O O Hf O O Hf O Hf O O O O O Hf O Hf O O O O O O O Hf O O O Hf Hf Hf O O Hf O Hf Hf O O O Hf Hf Hf O O O O O O Hf Hf Hf O O Hf O O O O O O Hf O O O O In In O In O In", "tags": "0001011101010110011000000001011011100000001011011100110001011111101111011222212112112211212122221211222212212112211212122211112221121112111112121111111111", "positions_angstrom": [[1.98, 3.914, 8.143], [7.871, 2.614, 8.26], [5.545, 5.747, 6.765], [4.499, 7.412, 9.915], [4.013, 0.08, 6.184], [8.103, 0.83, 11.877], [2.173, 7.073, 11.119], [2.026, 5.448, 11.299], [9.98, 6.447, 5.383], [5.466, 3.161, 13.487], [4.756, 4.007, 8.532], [6.526, 1.039, 12.257], [0.583, 4.335, 8.872], [6.478, 8.977, 10.597], [2.321, 0.727, 12.696], [0.914, 9.46, 9.122], [7.845, 2.907, 6.646], [3.412, 4.758, 10.764], [2.114, 10.421, 9.763], [8.814, 4.104, 6.124], [8.344, 1.584, 5.81], [6.611, 7.559, 8.442], [1.002, 4.284, 5.729], [5.262, 9.753, 6.801], [1.362, 9.98, 6.608], [8.335, 0.04, 6.332], [10.143, 5.045, 6.223], [6.078, 4.647, 13.75], [5.351, 8.254, 6.177], [3.464, 7.992, 11.024], [9.845, 4.044, 14.408], [2.798, 0.661, 8.436], [7.418, 4.785, 12.806], [7.472, 8.339, 11.694], [9.079, 1.675, 12.791], [9.176, 7.733, 6.021], [5.084, 4.227, 6.963], [10.095, 8.07, 7.318], [2.203, 3.553, 6.555], [0.196, 9.522, 7.673], [6.27, 3.27, 6.395], [4.989, 9.603, 8.388], [5.231, 2.046, 12.305], [9.394, 0.018, 7.588], [8.418, 1.38, 10.382], [4.8, 4.204, 10.142], [2.123, 1.965, 6.25], [5.261, 7.384, 13.424], [8.418, 9.65, 12.092], [6.058, 5.183, 10.503], [6.756, 10.362, 6.672], [8.835, 9.25, 5.404], [1.451, 1.767, 13.605], [4.219, 8.139, 12.461], [10.26, 2.956, 9.045], [2.582, 0.539, 6.837], [6.294, 7.138, 6.894], [3.201, 9.459, 10.462], [7.734, 7.048, 6.213], [2.213, 9.794, 13.454], [8.425, 4.148, 10.454], [7.499, 5.238, 11.24], [8.004, 6.849, 11.24], [1.611, 5.136, 12.791], [1.719, 0.784, 11.112], [10.331, 5.324, 7.826], [5.115, 2.771, 10.857], [0.838, 5.039, 10.274], [8.74, 2.771, 9.601], [5.135, 5.822, 13.083], [3.7, 4.014, 6.146], [5.611, 8.434, 9.336], [1.827, 6.938, 15.214], [1.866, 7.276, 21.09], [5.364, 0.593, 22.617], [0.116, 0.906, 20.791], [5.362, 3.4, 22.555], [8.66, 4.699, 18.134], [8.867, 2.026, 21.084], [1.859, 1.004, 17.327], [3.384, 10.222, 16.542], [1.864, 0.593, 22.612], [3.645, 3.739, 18.404], [7.083, 2.004, 17.001], [5.367, 8.653, 22.563], [5.367, 7.277, 21.094], [3.593, 7.611, 17.02], [2.005, 10.102, 18.791], [3.617, 9.942, 22.189], [1.912, 7.552, 18.981], [0.117, 9.944, 22.187], [3.521, 2.302, 16.976], [3.615, 0.908, 20.797], [8.866, 5.841, 22.614], [5.361, 5.84, 22.617], [7.12, 8.685, 20.612], [10.177, 2.173, 14.33], [0.115, 6.16, 20.795], [8.856, 0.807, 17.196], [5.349, 7.517, 18.936], [1.864, 5.84, 22.61], [3.615, 6.16, 20.794], [1.862, 3.4, 22.55], [7.115, 6.161, 20.802], [9.107, 0.531, 15.122], [3.609, 3.43, 20.6], [0.113, 4.689, 22.179], [5.445, 9.983, 18.399], [0.115, 8.68, 20.609], [4.898, 7.689, 14.954], [0.088, 3.664, 18.297], [3.612, 4.69, 22.181], [5.364, 2.026, 21.088], [8.949, 2.253, 18.864], [3.51, 5.099, 16.853], [7.117, 9.943, 22.193], [5.3, 2.342, 18.983], [1.864, 2.025, 21.081], [7.109, 8.677, 18.427], [1.869, 8.651, 22.558], [8.864, 3.402, 22.553], [0.11, 3.431, 20.596], [1.883, 6.335, 17.272], [5.244, 6.234, 16.733], [0.172, 8.992, 18.585], [0.222, 10.32, 17.041], [7.114, 3.434, 20.602], [7.116, 0.911, 20.803], [8.867, 8.652, 22.566], [0.213, 5.155, 16.77], [7.51, 9.708, 16.612], [7.114, 4.691, 22.186], [7.094, 3.418, 18.501], [3.698, 8.904, 18.524], [8.863, 7.46, 18.912], [8.87, 0.594, 22.614], [9.057, 6.433, 17.07], [1.751, 2.282, 18.889], [0.166, 7.648, 17.154], [7.106, 7.122, 17.012], [0.138, 2.296, 16.704], [3.624, 8.684, 20.607], [6.765, 8.078, 13.179], [8.867, 7.279, 21.095], [9.153, 7.12, 15.001], [5.6, 4.743, 18.156], [8.811, 9.998, 18.744], [1.82, 4.764, 18.68], [2.959, 8.686, 15.018], [0.37, 5.781, 14.288], [3.892, 1.214, 12.642], [5.201, 1.076, 17.145], [6.151, 5.054, 15.309], [8.454, 9.052, 14.85]]}, "structure_after_r2SCAN": {"cell_angstrom": [10.5, 10.5, 28.0], "elements": "O O O O O Si O Si O O O O Si O Si O Si O Si O O O O Si O Si Si Si O Si O O O Si O Si Si O Si Si O O Si O O Si O Si O O O O O O O Si Si O O O O Si O O O O O O Si O O Si O Hf O O O O Hf Hf O O Hf O O Hf O O Hf O Hf O O O O O Hf O Hf O O O O O O O Hf O O O Hf Hf Hf O O Hf O Hf Hf O O O Hf Hf Hf O O O O O O Hf Hf Hf O O Hf O O O O O O Hf O O O O In In O In O In", "tags": "0001011101010110011000000001011011100000001011011100110001011111101111011222212112112211212122221211222212212112211212122211112221121112111112121111111111", "positions_angstrom": [[1.98, 3.914, 8.143], [7.871, 2.614, 8.26], [5.545, 5.747, 6.765], [4.491, 7.406, 9.901], [4.013, 0.08, 6.184], [8.185, 0.786, 11.777], [2.227, 6.997, 11.223], [2.077, 5.363, 11.292], [9.98, 6.447, 5.383], [5.52, 3.141, 13.446], [4.756, 4.007, 8.532], [6.647, 1.036, 12.28], [0.583, 4.335, 8.872], [6.488, 8.976, 10.564], [2.403, 0.741, 12.617], [0.914, 9.46, 9.122], [7.845, 2.907, 6.646], [3.46, 4.695, 10.752], [2.117, 10.422, 9.747], [8.814, 4.104, 6.124], [8.344, 1.584, 5.81], [6.611, 7.559, 8.442], [1.002, 4.284, 5.729], [5.262, 9.753, 6.801], [1.362, 9.98, 6.608], [8.335, 0.04, 6.332], [10.143, 5.045, 6.223], [6.126, 4.63, 13.702], [5.351, 8.254, 6.177], [3.464, 7.968, 11.025], [9.752, 4.006, 14.185], [2.798, 0.661, 8.436], [7.445, 4.798, 12.744], [7.524, 8.301, 11.59], [9.3, 1.619, 12.524], [9.176, 7.733, 6.021], [5.084, 4.227, 6.963], [10.095, 8.07, 7.318], [2.203, 3.553, 6.555], [0.196, 9.522, 7.673], [6.27, 3.27, 6.395], [4.989, 9.603, 8.388], [5.328, 2.018, 12.272], [9.394, 0.018, 7.588], [8.38, 1.3, 10.257], [4.851, 4.176, 10.13], [2.123, 1.965, 6.25], [5.332, 7.358, 13.347], [8.478, 9.601, 12.008], [6.086, 5.191, 10.458], [6.756, 10.362, 6.672], [8.835, 9.25, 5.404], [1.598, 1.76, 13.6], [4.277, 8.152, 12.428], [10.26, 2.956, 9.045], [2.582, 0.539, 6.837], [6.294, 7.138, 6.894], [3.155, 9.418, 10.451], [7.734, 7.048, 6.213], [2.22, 9.763, 13.251], [8.441, 4.099, 10.444], [7.532, 5.224, 11.181], [8.061, 6.825, 11.129], [1.65, 4.921, 12.744], [1.788, 0.86, 11.052], [10.331, 5.324, 7.826], [5.225, 2.748, 10.826], [0.87, 5.061, 10.251], [8.748, 2.736, 9.584], [5.162, 5.795, 13.035], [3.7, 4.014, 6.146], [5.6, 8.428, 9.323], [1.833, 6.907, 14.933], [1.856, 7.225, 20.754], [5.353, 0.542, 22.282], [0.105, 0.856, 20.455], [5.352, 3.349, 22.219], [8.654, 4.663, 17.813], [8.856, 1.975, 20.749], [1.855, 0.981, 16.989], [3.407, 10.202, 16.26], [1.853, 0.542, 22.277], [3.639, 3.697, 18.093], [7.075, 1.995, 16.667], [5.357, 8.602, 22.228], [5.356, 7.226, 20.758], [3.528, 7.608, 16.751], [1.99, 10.085, 18.46], [3.606, 9.891, 21.853], [1.885, 7.527, 18.671], [0.107, 9.893, 21.851], [3.516, 2.283, 16.66], [3.605, 0.857, 20.461], [8.856, 5.79, 22.279], [5.351, 5.789, 22.281], [7.109, 8.634, 20.276], [10.246, 2.176, 14.141], [0.105, 6.109, 20.459], [8.839, 0.794, 16.896], [5.333, 7.459, 18.574], [1.854, 5.789, 22.275], [3.605, 6.109, 20.459], [1.852, 3.35, 22.214], [7.105, 6.11, 20.466], [9.089, 0.551, 14.842], [3.599, 3.379, 20.264], [0.103, 4.638, 21.844], [5.44, 9.953, 18.102], [0.105, 8.63, 20.273], [4.983, 7.697, 14.863], [0.077, 3.636, 17.987], [3.601, 4.639, 21.845], [5.354, 1.975, 20.752], [8.934, 2.225, 18.543], [3.533, 5.1, 16.597], [7.107, 9.892, 21.857], [5.3, 2.276, 18.647], [1.854, 1.974, 20.746], [7.119, 8.681, 18.108], [1.858, 8.6, 22.223], [8.854, 3.351, 22.218], [0.1, 3.38, 20.261], [1.873, 6.3, 16.98], [5.237, 6.273, 16.609], [0.157, 8.957, 18.26], [0.201, 10.295, 16.727], [7.103, 3.383, 20.266], [7.105, 0.86, 20.468], [8.857, 8.602, 22.231], [0.215, 5.117, 16.454], [7.49, 9.72, 16.305], [7.103, 4.64, 21.85], [7.079, 3.398, 18.169], [3.675, 8.919, 18.216], [8.868, 7.432, 18.595], [8.86, 0.543, 22.278], [9.034, 6.399, 16.755], [1.737, 2.238, 18.556], [0.148, 7.613, 16.838], [7.13, 7.143, 16.729], [0.137, 2.278, 16.394], [3.614, 8.633, 20.272], [6.828, 8.029, 13.071], [8.856, 7.228, 20.759], [9.166, 7.095, 14.716], [5.569, 4.721, 17.977], [8.797, 9.976, 18.437], [1.802, 4.722, 18.372], [2.99, 8.63, 14.763], [0.339, 5.718, 14.097], [4.001, 1.155, 12.58], [5.208, 1.037, 16.795], [6.245, 5.024, 15.251], [8.492, 9.044, 14.583]]}, "run_times": ["melt and quench of 2 cells with the learned potential PET-MAD, 64 runs (154 atoms): 1,990 to 5,156 s each on 4 vCPUs (AMD EPYC, Intel Xeon).", "r²SCAN relaxation, 127 runs (154 atoms): 94 to 569 s each on 16 vCPUs (AMD EPYC, Intel Xeon).", "HSE06 single point, 4 runs (154 atoms): 332 to 412 s each on 16 vCPUs (AMD EPYC)."]}